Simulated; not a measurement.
{"formula": "CeAg2Ge2", "space_group": "I4/mmm", "property": "magnetic ground state among collinear orders", "method": {"name": "r²SCAN", "program": "dft", "known_error": "On compounds of Ce, Yb and the actinides in our tests, it told rightly whether a magnet has a net moment or is an antiferromagnet in 29 of 41, and gave moments to 30 of 43 that have no magnetic order."}, "notes": ["The moments are spins alone, and a site's is that within a sphere whose radius is about 0.4 of its atom's shortest bond.", "The polarisation is averaged over about 0.1 eV.", "r²SCAN leaves the 4f electron of trivalent Ce at the Fermi level, which can make an insulator a metal. A partly filled 4f shell has several states in r²SCAN, and a calculation can end in one that is up to 0.1 eV per atom above the lowest.", "r²SCAN can give a metal moments that are too large, or that the real one lacks, and can choose the wrong order.", "The moment on Ce is the spin alone, without the orbital moment, which opposes the spin and is usually larger."], "caution": "Some of these results are doubtful; see the notes after them.", "structure": {"cell": {"a": 4.308, "c": 11.046}, "sites": [["Ce", "2a", 0, 0, 0], ["Ag", "4d", 0, 0.5, 0.25], ["Ge", "4e", 0, 0, 0.3897]], "relaxed_in": "r²SCAN", "starting_structure": "a measured one from the Crystallography Open Database"}, "values": {"magnetic_order": "ferromagnetic", "kind_of_order_is_decided_in_this_method": false, "net_moment_μB_per_formula_unit": 0.93, "magnetisation_T": 0.11, "site_moments_μB": {"Ce": 0.95}, "spin_polarisation_at_fermi_level_percent": 19, "list_of_orders": [{"order": "spins opposed in all of the Ce–Ce pairs at 4.30 Å and half at 6.33 Å", "energy_meV_per_magnetic_atom": -185}, {"order": "spins opposed in none of the Ce–Ce pairs at 4.30 Å and all at 6.33 Å", "energy_meV_per_magnetic_atom": -181}, {"order": "spins opposed in half of the Ce–Ce pairs at 4.30 Å and half at 6.33 Å", "energy_meV_per_magnetic_atom": -177}, {"order": "spins opposed in half of the Ce–Ce pairs at 4.30 Å and 3/4 at 6.33 Å", "energy_meV_per_magnetic_atom": -176}, {"order": "parallel spins", "energy_meV_per_magnetic_atom": 0}]}, "measured": ["The measured magnetic order is antiferromagnetic, by heat capacity, at low temperature (Böhm et al., Journal of Magnetism and Magnetic Materials, 1988).", "The measured ordered moment of its Ce atoms is about 1.23 μB, in an amplitude-modulated spin-density wave, at 1.5 K, by neutron diffraction, on a single crystal (Singh et al., arXiv:1009.0037, 2010). In Ce the orbital moment opposes the spin and is often the larger, so the measured moment can't be compared with a calculated spin, and any nearness of the two is chance.", "A real order can be non-collinear, or repeat over a longer distance than any of the few arrangements that are calculated.", "An ordered moment that is measured by neutrons includes the orbital part, and in an antiferromagnet is lowered by zero-point fluctuations of the spins, while a calculated one is the spin within a sphere.", "Measured: ordered moment 1.23 μB (single crystal, for Ce, 1.5 K, single-crystal neutron diffraction).", "Measured: ordered moment 1.5 μB (for Ce).", "Measured: saturation moment per atom 0.32 μB (in a saturating field, along a, 2 K, SQUID magnetisation at 70 kOe along [100])."], "ground_state": {"method": "r²SCAN", "program": "dft", "energy_above_hull_meV_per_atom": 0}, "notes_on_the_results": {"notes": ["By their coarse meshes of k-points, the list's energies can be several meV off.", "The magnetic order is undecided, since the lowest states are too close to rank with confidence. One of them has opposed spins and no net moment, and the values are for another.", "This is the lowest state, but for one that is told of below, found from six collinear starts. The list's distances and energies, per Ce, are from rougher runs with fewer k-points, on the structure relaxed from parallel spins. With the two compared states relaxed and with the full k-points, the best other state lies 0.3 meV per Ce lower. That is so slight that parallel spins are shown by convention. The list leaves out the state without moments, which lies at +173.", "Started afresh as the opposed orders were, parallel spins lie at −182 meV per Ce too, with another filling of the orbitals. So the differences from parallel spins in the list aren't couplings of the spins, and the order is in doubt.", "An earlier run with moments ended about 35 meV per atom below the ground state that is given, in a state of the electrons that the final runs didn't find again. So the crystal's energy is probably too high by about that, and the differences between its magnetic orders are in doubt."]}}